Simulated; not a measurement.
{"property": "binding of a point defect to a dislocation", "host": "Si", "host_structure": "diamond-cubic", "dislocation": "90° Shockley partial", "burgers_vector": "1/6⟨112⟩, 2.22 Å long", "line": "⟨110⟩", "glide_plane": "{111}", "form": "glide set, with the single-period reconstruction, which in r²SCAN lies 0.06 eV/Å above the lowest form found", "defect": "Al in place of Si", "series": ["Substitutes for Si, and its vacancy, at the 90° Shockley partial (single period) in Si, by defect", "Al in place of Si at the dislocations of Si, by dislocation", "Substitutional Al at the 90° Shockley partial (single period) in diamond-cubic elements, by host"], "definition": "The defect's energy in the perfect crystal less that at its best place found at the core, each over the same cell without it, so that a positive value means attraction. The defect is defined by the atoms added and removed, and may take any shape. The main value has the Fermi level at the middle of each method's own gap, and on each side the charge that HSE06 makes stable there, among those found. The cores' own bands keep their filling.", "cell": "A periodic cell of 576 atoms, 15.4 Å long along the line, has two straight dislocations of opposite sign, joined by a ribbon of intrinsic stacking fault. Each lies 19 Å from the nearest other, and the cell was strained to cancel its mean stress, except along the line. One dislocation takes the defect.", "method": "Plane-wave PAW DFT in our DFT code, at 0 K, with no vibrations or spin–orbit coupling. Every run has a cutoff of 330 eV (the middle of its fade, and below the program's default for many elements) and Gaussian smearing of 0.01 eV. r²SCAN relaxed the structures, at its own lattice. The values in HSE06 and a dielectric-dependent r²SCAN hybrid (8.5% exact exchange, which is 1/ε∞ in r²SCAN) are single points on those. Each supercell's energy follows our DFT code's search for lower electronic states, magnetic ones included. The reference is a perfect supercell of 576 atoms with the same length along the line. Forces are under 0.02 eV/Å, at the k-point (¼, ¼, ¼). Charged cells have Kumagai and Oba's correction, with r²SCAN's static permittivity (a mean of 11.7), and the two cells are aligned by the potential at the atoms farthest from the cores. A charge counts only where our own test finds its carriers bound to the defect, and not spread through the cell or along a core. A carrier that only a hybrid's own relaxation would trap is missed.", "search": "At the core the learned potential PET-MAD made 64 relaxations, from unlike sites and from random leaps. At each charge of the main search another learned potential relaxed 43 starts. DFT relaxed 14 structures: the lowest of those and some sites picked for their strain or bonding, and at other charges its own lowest and some with a bond opened. The perfect crystal was searched likewise, with 3 in DFT.", "known_errors": "This kind of calculation missed its small check against measurements. In Si, r²SCAN binds neutral O 44% and neutral B 90% more strongly than measured, and neutral Au 53% more weakly, though measurements average over sites. A weaker check of sites, mostly against images of nitride alloys, passed with 9 of 10: in eight cases in GaN, AlN and diamond (four from one experiment) r²SCAN puts the solute on the observed side of the core, as its size alone would, and in GaN it picks the dislocation that gathers more Al, but not the one that gathers more Mg. Binding energies in other hosts, and the charge levels, are unchecked. In 15 repeats, a cell with 1.8 times the atoms changed r²SCAN's binding by 0.025 eV (3%) on average, and by up to 0.08 eV (20%) for a charged dopant in GaAs. In 5, a longer line changed it by 0.016 eV (1%) on average. In 29 random cases, two searches from different seeds, one twice as wide and neither with exchanges of atoms, gave main values within 0.05 eV in 25. For a vacancy and an interstitial in SiC they differed by 0.6 and 0.7 eV (19 and 66%). In 6 cases the energy at some charge differed by over 0.1 eV, so the other charges and the levels are less sure. On 67 bindings in 14 semiconductors, r²SCAN in VASP differed by 0.024 eV (2%) on average, and at most by 0.18 eV (43%), for Cu in InP. That leaves out five in which VASP ended in another spin state, and those in which it gave no value. In 58 tests of r²SCAN, PBEsol and RPBE on small cells, these settings gave forces within 0.5% of those at 600 eV with the default cores.", "charge": {"at_the_core": -1, "in_the_perfect_crystal": -1}, "binding_energy_eV": {"r²SCAN": 0.47, "HSE06": 0.48, "dielectric-dependent r²SCAN hybrid": 0.48}, "agreement": "All find attraction. They span 0.01 eV, or 2% of their mean size.", "by_charge": {"+1": {"r²SCAN at the core": "leaves holes in a band", "r²SCAN in the perfect crystal": "leaves holes in a band"}, "0": {"r²SCAN at the core": "4 Si at 2.42–2.56 Å, 1.0 μB", "r²SCAN in the perfect crystal": "leaves holes in a band"}, "−1": {"r²SCAN at the core": "4 Si at 2.43–2.50 Å, 0.0 μB", "r²SCAN in the perfect crystal": "4 Si at 2.41–2.42 Å, 0.0 μB", "binding_eV": {"r²SCAN": 0.47, "HSE06": 0.48}}}, "charge_levels": {"about": "Transitions between the charges that count, in eV above the perfect crystal's valence edge, so with no shallow, hydrogen-like ones. HSE06 has only the charges that r²SCAN makes stable in or near its gap, at the core or in the crystal. The core's are given only within the window in which the clean core stays neutral, as judged by the clean array's bands and by opening a bond to trap two carriers.", "r²SCAN": {"crystal's_gap": 0.77, "in_the_perfect_crystal": "none found", "window": [0.08, 0.59], "at_the_core": "none found", "binding_eV_with_the_Fermi_level_at_the_window's_ends": [0.47, 0.47]}, "HSE06": {"crystal's_gap": 1.15, "in_the_perfect_crystal": "none found", "window": [0.1, 0.98], "at_the_core": {"0/−1": 0.16}, "binding_eV_with_the_Fermi_level_at_the_window's_ends": [0.54, 0.48]}}, "by_place": {"about": "r²SCAN's binding at each unlike place that it relaxed, with the charge −1 there and in the perfect crystal.", "columns": ["x from the core's middle (Å)", "y", "the clean site's volume (% over the crystal's)", "nearest atoms", "binding (eV)"], "rows": [[0.6, 3.4, 6.3, "4 Si at 2.43–2.50 Å", 0.47], [-1.7, 2.7, 5.6, "4 Si at 2.44–2.49 Å", 0.34], [-2.0, 0.4, 1.1, "4 Si at 2.38–2.47 Å", 0.29], [1.2, -0.5, -1.2, "4 Si at 2.38–2.51 Å", 0.27], [-1.0, -0.5, 0.0, "4 Si at 2.38–2.51 Å", 0.25], [-8.3, 9.9, 0.0, "4 Si at 2.41–2.42 Å", 0.01, "between the dislocations"], [-0.4, -3.7, -6.1, "4 Si at 2.37–2.41 Å", -0.31]]}, "structures_in_r²SCAN": {"about": "Of the main states. Atoms are given in Å from the guest, with z along the line, and at the core y normal to {111}. The crystal's nearest neighbours are 2.36 Å apart. A Löwdin charge depends on its basis, and suits only a comparison of the two places.", "clean_core": {"period_ang": 3.85, "in_7.70_ang_of_line": {"rings_of_3_4_5_or_7_atoms": {"5": 2, "7": 6}, "atoms_without_their_four_usual_neighbours": {}}, "shortest_and_longest_bonds_ang": {"Si–Si": [2.31, 2.45]}, "least_and_greatest_bond_angle_deg": [97, 134]}, "at_the_core": {"ang_from_the_core's_middle": 3.5, "side": "away from the extra half-plane (stretched)", "clean_site's_Voronoi_volume_percent_over_the_crystal's": 6.3, "clean_site's_neighbours": {"Si": 4}, "electron's_potential_energy_at_the_clean_site_over_the_far_atoms'_eV": -0.33, "nearest_atoms": "4 Si at 2.43–2.50 Å", "ang_off_its_site": 0.02, "host_atoms_that_moved_over_0.3_bonds": 0, "Lowdin_charge_e": 0.04, "moment_added_to_the_cell_muB": 0.0, "charge_correction_eV": 0.06, "atoms": ["Al 0.00 0.00 0.00", "Si 1.28 -0.71 -1.94", "Si 1.28 -0.73 1.99", "Si 0.00 2.48 -0.03", "Si -2.38 -0.73 -0.20", "Si 1.64 -3.03 -1.55", "Si 0.03 0.01 3.85", "Si 0.03 0.01 -3.86", "Si -3.47 0.11 1.73", "Si -1.12 3.29 1.88", "Si 3.47 0.15 -1.92", "Si -1.12 3.29 -1.96", "Si 3.47 0.15 1.97", "Si 2.22 3.32 -0.02", "Si 0.63 -3.95 0.46", "Si -3.47 0.11 -2.11", "Si -2.71 -3.06 -0.51", "Si 1.64 -3.05 2.34"]}, "in_the_perfect_crystal": {"nearest_atoms": "4 Si at 2.41–2.42 Å", "ang_off_its_site": 0.0, "host_atoms_that_moved_over_0.3_bonds": 0, "Lowdin_charge_e": 0.04, "moment_added_to_the_cell_muB": 0.0, "charge_correction_eV": 0.06, "atoms": ["Al 0.00 0.00 0.00", "Si 1.14 -0.81 1.97", "Si 1.14 -0.81 -1.97", "Si -2.28 -0.81 0.00", "Si 0.00 2.42 0.00", "Si 0.01 -0.01 3.86", "Si 0.01 -0.01 -3.86", "Si -2.25 -3.15 0.00", "Si -3.36 -0.01 1.92", "Si 2.22 3.17 0.00", "Si -1.11 3.17 1.92", "Si 1.12 -3.15 1.94", "Si 3.34 -0.01 1.94", "Si 1.12 -3.15 -1.95", "Si -3.36 -0.01 -1.92", "Si 3.34 -0.01 -1.95", "Si -1.11 3.17 -1.92"]}}, "run_times": ["r²SCAN relaxation of the host alone in the dipole's cell, with a search for lower electronic states, in our DFT code (576 atoms): 340 s on 32 vCPUs (AMD EPYC).", "a search of a defect's sites and shapes, with the learned potential PET-MAD, 2 runs (576 atoms): 217 to 291 s each on 16 vCPUs (AMD EPYC).", "r²SCAN relaxation of the defect in the dipole's cell, with a search for lower electronic states, in our DFT code, 14 runs (576 atoms): 25 to 157 s each on one H100.", "relaxations with a learned potential, and not DFT, 6 runs (576 atoms): 3 to 8 s each on one shared H100.", "HSE06 single point of the defect in the dipole's cell, with a search for lower electronic states, in our DFT code, 2 runs (576 atoms): 47 to 50 s each on one H100.", "HSE06 single point of the host alone in the dipole's cell, with a search for lower electronic states, in our DFT code (576 atoms): 47 s on one H200.", "r²SCAN relaxation of carriers that the clean core traps, in the dipole's cell, with a search for lower electronic states, in our DFT code, 2 runs (576 atoms): 328 to 1,663 s each on 32 vCPUs (AMD EPYC).", "dielectric-dependent r²SCAN hybrid single point of the defect in the dipole's cell, with a search for lower electronic states, in our DFT code (576 atoms): 61 s on one H100.", "dielectric-dependent r²SCAN hybrid single point of the host alone in the dipole's cell, with a search for lower electronic states, in our DFT code (576 atoms): 59 s on one H200.", "r²SCAN relaxation of the host alone in the perfect supercell, with a search for lower electronic states, in our DFT code (576 atoms): 321 s on 32 vCPUs (AMD EPYC).", "r²SCAN relaxation of the defect in the perfect supercell, with a search for lower electronic states, in our DFT code, 3 runs (576 atoms): 478 to 1,594 s each on 32 vCPUs (AMD EPYC).", "HSE06 single point of the defect in the perfect supercell, with a search for lower electronic states, in our DFT code (576 atoms): 44 s on one H200.", "HSE06 single point of the host alone in the perfect supercell, with a search for lower electronic states, in our DFT code (576 atoms): 47 s on one H100.", "dielectric-dependent r²SCAN hybrid single point of the defect in the perfect supercell, with a search for lower electronic states, in our DFT code (576 atoms): 55 s on one H200.", "dielectric-dependent r²SCAN hybrid single point of the host alone in the perfect supercell, with a search for lower electronic states, in our DFT code (576 atoms): 56 s on one H200."]}